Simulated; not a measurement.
{"formula": "Ba5LaS6", "space_group": "C2/m", "property": "surface energy and work function", "of": {"face": "(0 1 0)", "termination": "2 Ba, with 2 S at 0.14 Å beneath it as cut"}, "method": {"name": "r²SCAN+rVV10 on a slab", "program": "dft", "known_error": "In our r²SCAN tests, work functions were 0.2 eV too low on average and up to 0.7 (37 faces of 16 crystals), and five elements' mean surface energies within 21% of measurement; compounds' are untested."}, "notes": ["The surface stress is rough: in our test on one face of a metal, it went from 0.8 to 1.9 N/m with the mesh and the thickness.", "The cut breaks 14.3 Ba–S (3.16 to 3.28 Å) bonds per nm², for the two new faces together.", "The slab is bare and stoichiometric. A learned potential (PET-OMat) chose its cut and starting positions, from which r²SCAN+rVV10 relaxed it. A reconstruction may have been missed, and no other thickness was tried."], "caution": "Some of these results are doubtful; see the notes after them.", "structure": {"cell": {"a": 7.705, "b": 13.321, "c": 7.686, "beta": 109.51}, "sites": [["Ba", "2a", 0, 0, 0], ["Ba", "4g", 0, 0.3302, 0], ["Ba", "4h", 0, 0.166, 0.5], ["La", "2d", 0, 0.5, 0.5], ["S", "4i", 0.2662, 0, 0.7405], ["S", "8j", 0.2368, 0.3425, 0.7382]], "relaxed_in": "r²SCAN+rVV10", "starting_structure": "a calculated one from the Alexandria database", "slab": {"atoms": 24, "thickness_A": 13.3, "surface_cell": {"a": 7.69, "b": 7.7, "gamma": 70.5}}}, "values": {"surface_energy_J_per_m2": 0.8, "work_function_eV": 1.51, "tensile_surface_stress_averaged_over_directions_N_per_m": 0.5, "outer_atoms_move_out_from_slab_middle_A": {"Ba": -0.11}}, "ground_state": {"method": "r²SCAN+rVV10", "program": "dft", "energy_above_hull_meV_per_atom": 18, "magnetic_order": "none"}, "notes_on_the_results": {"notes": ["Those differ slightly, which adds to the error of any difference between the runs, and can by itself fail a check.", "The remaining notes are on the crystal's structure and ground state.", "The ground state's Fermi level lies about 0.6 eV above a gap of about 2.4 eV, with 1 electron between them for every 12 atoms."]}, "run_times": {"this_property": ["The learned potential PET-OMat, first guess at the structure, which DFT may not use (12 atoms): 11 s on 4 vCPUs (AMD EPYC).", "The learned potential PET-OMat, screening and relaxations of candidate slabs, 3 runs (at most 112 atoms): from 27 s (1 face) to 3.7 min (17 faces) on 16 vCPUs (AMD EPYC), summing to 5.0 min.", "r²SCAN+rVV10 relaxation in a fixed cell, 3 runs (cell with vacuum, 5 steps): from 62 s (24 atoms, 25 k-points) to 2.2 min (48 atoms, 12 k-points) on 16 vCPUs (Intel Xeon), summing to 5.4 min.", "r²SCAN+rVV10 single point, 5 runs: from 43 s (12 atoms, 735 k-points) to 1.8 min (48 atoms, 30 k-points, cell with vacuum) on 16 vCPUs, summing to 5.4 min.", "r²SCAN+rVV10 single point (24 atoms, 64 k-points, cell with vacuum): 2.1 min on 16 vCPUs (Intel Xeon).", "Together these used 4.8 vCPU-hours.", "These runs were for 3 cuts of its faces together."]}}